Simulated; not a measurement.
{"formula": "Nb2CTeSe", "space_group": "P3m1", "property": "orbital make-up of the electronic states", "method": {"name": "r²SCAN+rVV10, with Löwdin's projections of the states", "program": "our DFT code", "known_error": "In our tests on 61 crystals, our DFT code and VASP agreed within 0.05 eV on a centre and 1 point on a share nine times in ten, but another choice of orbitals often changes a share by 10 to 60% of itself, and typically moves a centre by 0.1 eV, or by 0.3 for an early metal's d and 0.7 for a metal's p."}, "notes": ["Our DFT code projects the states on free atoms' orbitals, made orthogonal by Löwdin's method, and our own script averages over energy, so counts and shares are approximate.", "A shell's centre is the mean energy of the middle 80% of its filled states, over all its element's atoms, and its marks are the means around their 10% and 90% points. Its count includes its share of the bonds, so a formally empty shell has one too.", "Energies are from the Fermi level, and states are counted down to −17 eV. A shell may have gaps between its marks, so its centre is a mean and needn't be a level. Weight in a distant band can pull a mark far out, and the centre too.", "Densities of states are of both spins, and are converged to about 5%, except beside narrow peaks and in dips. Those at the Fermi level are averaged over about 0.1 eV, so beside a steep edge they take in its tail.", "The rest of the states lies in shells that aren't named, such as most elements' outer s, or in no orbital, as between the atoms. Most metals' empty p shells aren't projected on, so their neighbours' counts and shares take in part of that weight.", "These states are calculated without spin–orbit coupling, which would split Se 4p and Te 5p."], "structure": {"cell": {"a": 3.366, "c": 9.425}, "sites": [["Nb", "1a", 0, 0, 0], ["Nb", "1b", "1/3", "2/3", 0.2412], ["C", "1c", "2/3", "1/3", 0.1241], ["Te", "1a", 0, 0, 0.4612], ["Se", "1b", "1/3", "2/3", 0.8139]], "relaxed_in": "r²SCAN+rVV10", "starting_structure": "a calculated one from the Open Quantum Materials Database"}, "values": {"filled_shells": {"Nb 4d": {"electrons_per_atom": 4.1, "centre_eV": null, "lower_mark_eV": null, "upper_mark_eV": -0.9}, "C 2p": {"electrons_per_atom": 3.2, "centre_eV": -4.44, "lower_mark_eV": -5.9, "upper_mark_eV": -2.3}, "Te 5s": {"electrons_per_atom": 1.8, "centre_eV": -11.5, "lower_mark_eV": -13.2, "upper_mark_eV": -6.3}, "Te 5p": {"electrons_per_atom": 4.1, "centre_eV": -3.34, "lower_mark_eV": -6.0, "upper_mark_eV": -0.9}, "Se 4p": {"electrons_per_atom": 4.3, "centre_eV": -3.27, "lower_mark_eV": -5.4, "upper_mark_eV": -1.4}}, "states_at_the_fermi_level_per_eV_per_atom": 0.19, "mean_states_per_eV_per_atom_in_ranges_from_the_fermi_level": {"−1.5 to 0 eV": 0.37, "−0.3 to 0 eV": 0.11, "0 to 0.3 eV": 0.29, "0 to 1.5 eV": 0.37}, "shares_at_the_fermi_level_percent": {"Nb 4d": 67, "Te 5p": 18, "Se 4p": 9, "C 2p": 2, "Te 5s": 1, "the rest": 3}, "states_at_the_fermi_level_per_eV_per_atom_of_its_element": {"Nb 4d": 0.32, "C 2p": 0.022, "Te 5s": 0.006, "Te 5p": 0.17, "Se 4p": 0.086}}, "ground_state": {"method": "r²SCAN+rVV10", "program": "our DFT code", "energy_above_hull_meV_per_atom": 0, "magnetic_order": "none"}, "notes_on_the_results": {"notes": ["Part of Nb 4d lies far down, among the s bands, which pull its lower mark down to −8.8 eV, and can pull its centre too, which comes out at −3.54 eV, so neither is given as a value.", "Within 1.5 eV of the Fermi level the density of states, per eV and atom and averaged over about 0.1 eV, is highest (0.90) at −0.65 eV. It stays above half of that from −0.97 to −0.48 eV. Within 1.5 eV of the Fermi level it is lowest (0.10) at −0.15 eV."]}, "run_times": {"this_property": ["Our DFT code, r²SCAN+rVV10 single point with density of states (5 atoms, 576 k-points, 3,388-point k-mesh for the density of states): 16 s on 16 vCPUs (AMD EPYC)."]}}